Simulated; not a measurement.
{"series": "Exchange of hydroxide, oxide or water for L, with a charge of 0, to give Sn(IV) with 1 × L, at a net charge of −2", "what_changes": "the ligand L", "about": "These values are gathered from the members' own records, and the series may have further members that aren't given here. A pair of members is compared in the methods that have both. The methods disagree on it if two put it in opposite orders, each by more than any stated margin, and it's otherwise too close to tell if one is within that margin. Signs are counted likewise. A percentage is null where the mean size is within the margin. Agreement between methods doesn't show that they're right.", "quantities": [{"quantity": "log₁₀ K of exchange, with 12 outer waters", "methods_and_checks": ["Single points in def2-TZVPD and SMD water, with any CCSD(T) in a local approximation (DLPNO) and near its basis limit, on B3LYP-D4's structures and vibrations of the lowest forms that a learned potential proposed, at 25 °C. Any CCSD(T) has ωB97M-V's outer waters. All methods share their arrangements, which scatter by about 6 kJ/mol a solute, so small differences between members may be chance. We found too few measured constants of this sort to check it. As a rough guide, this is the check of our binding constants. Against 553 binding constants that were measured, or follow from measured constants, ωB97M-V's values with 12 outer waters were 2.5 powers of ten off on average (50% of their mean size), with a mean error of +1.8."], "members": [{"member": "acetate, as C₂H₄O₂", "note": "[Sn(OH)₆]²⁻ + C₂H₄O₂ ⇌ [Sn(C₂H₃O₂)(OH)₅]²⁻ + H₂O.", "ωB97M-V": 5.2, "PBE0-D3(BJ)": 5.1, "r²SCAN-D4": 4.0, "CCSD(T)": 5.4}, {"member": "catecholate, as C₆H₆O₂", "note": "[Sn(OH)₆]²⁻ + C₆H₆O₂ ⇌ [Sn(C₆H₄O₂)(OH)₄]²⁻ + 2 H₂O.", "ωB97M-V": 9.6, "PBE0-D3(BJ)": 11.1, "r²SCAN-D4": 9.8, "CCSD(T)": 11.0}, {"member": "citrate, as C₆H₈O₇", "note": "[Sn(OH)₆]²⁻ + C₆H₈O₇ ⇌ [Sn(C₆H₅O₇)(OH)₃]²⁻ + 3 H₂O.", "ωB97M-V": 16.2, "PBE0-D3(BJ)": 17.3, "r²SCAN-D4": 14.2}, {"member": "fluoride, as HF", "note": "[Sn(OH)₆]²⁻ + HF ⇌ [SnF(OH)₅]²⁻ + H₂O.", "ωB97M-V": 7.2, "PBE0-D3(BJ)": 6.4, "r²SCAN-D4": 5.7, "CCSD(T)": 6.8}, {"member": "glycinate, as C₂H₅NO₂", "note": "[Sn(OH)₆]²⁻ + C₂H₅NO₂ ⇌ [Sn(C₂H₄NO₂)(OH)₅]²⁻ + H₂O.", "ωB97M-V": 1.1, "PBE0-D3(BJ)": 0.4, "r²SCAN-D4": -1.0, "CCSD(T)": 1.1}, {"member": "malonate, as C₃H₄O₄", "note": "[Sn(OH)₆]²⁻ + C₃H₄O₄ ⇌ [Sn(C₃H₂O₄)(OH)₄]²⁻ + 2 H₂O.", "ωB97M-V": 10.8, "PBE0-D3(BJ)": 11.1, "r²SCAN-D4": 9.3, "CCSD(T)": 10.9}, {"member": "oxalate, as C₂H₂O₄", "note": "[Sn(OH)₆]²⁻ + C₂H₂O₄ ⇌ [Sn(C₂O₄)(OH)₄]²⁻ + 2 H₂O.", "ωB97M-V": 16.5, "PBE0-D3(BJ)": 16.5, "r²SCAN-D4": 14.3, "CCSD(T)": 16.9}, {"member": "peroxide, as H₂O₂", "note": "[Sn(OH)₆]²⁻ + H₂O₂ ⇌ [Sn(HO₂)(OH)₅]²⁻ + H₂O.", "ωB97M-V": 2.5, "PBE0-D3(BJ)": 2.8, "r²SCAN-D4": 2.7, "CCSD(T)": 2.9}, {"member": "phosphate, as H₃PO₄", "note": "[Sn(OH)₆]²⁻ + H₃PO₄ ⇌ [Sn(HPO₄)(OH)₄(H₂O)]²⁻ + H₂O.", "ωB97M-V": 10.6, "PBE0-D3(BJ)": 10.0, "r²SCAN-D4": 8.6, "CCSD(T)": 10.7}, {"member": "silicate, as H₄SiO₄", "note": "[Sn(OH)₆]²⁻ + H₄SiO₄ ⇌ [Sn(H₃SiO₄)(OH)₅]²⁻ + H₂O.", "ωB97M-V": 4.7, "PBE0-D3(BJ)": 4.9, "r²SCAN-D4": 3.6, "CCSD(T)": 4.5}], "agreement": {"margin": 0.5, "all methods": {"on_each_member's_sign": {"agree": 9, "disagree": 1}, "on_each_pair's_order": {"agree": 40, "disagree": 1, "too_close_to_tell": 4}}, "PBE0-D3(BJ) against ωB97M-V": {"on_each_member's_sign": {"agree": 9, "disagree": 0, "too_close_to_tell": 1}, "on_each_pair's_order": {"agree": 40, "disagree": 1, "too_close_to_tell": 4}, "mean_difference": 0.12, "mean_absolute_difference_as_percent_of_the_mean_size": 6.6, "mean_absolute_difference_in_changes_between_members_as_percent_of_their_mean_size": 13.8}, "r²SCAN-D4 against ωB97M-V": {"on_each_member's_sign": {"agree": 9, "disagree": 1}, "on_each_pair's_order": {"agree": 40, "disagree": 1, "too_close_to_tell": 4}, "mean_difference": -1.32, "mean_absolute_difference_as_percent_of_the_mean_size": 16.6, "mean_absolute_difference_in_changes_between_members_as_percent_of_their_mean_size": 15.7}, "CCSD(T) against ωB97M-V": {"on_each_member's_sign": {"agree": 9, "disagree": 0}, "on_each_pair's_order": {"agree": 32, "disagree": 0, "too_close_to_tell": 4}, "mean_difference": 0.222, "mean_absolute_difference_as_percent_of_the_mean_size": 4.7, "mean_absolute_difference_in_changes_between_members_as_percent_of_their_mean_size": 9.6}}}, {"quantity": "log₁₀ K of exchange, with no outer waters", "methods_and_checks": ["Single points in def2-TZVPD and SMD water, with any CCSD(T) in a local approximation (DLPNO) and near its basis limit, on B3LYP-D4's structures and vibrations of the lowest forms that a learned potential proposed, at 25 °C. Each species' form was chosen by ωB97M-V, allowing for outer waters, and so needn't be its lowest without them, or in another method. We found too few measured constants of this sort to check it. As a rough guide, this is the check of our binding constants. Against 553 binding constants that were measured, or follow from measured constants, ωB97M-V's values with no outer waters were 9.3 powers of ten off on average (185% of their mean size), with a mean error of +9.3."], "members": [{"member": "acetate, as C₂H₄O₂", "note": "[Sn(OH)₆]²⁻ + C₂H₄O₂ ⇌ [Sn(C₂H₃O₂)(OH)₅]²⁻ + H₂O.", "ωB97M-V": 5.5, "PBE0-D3(BJ)": 5.8, "r²SCAN-D4": 5.8, "LC-ωPBE-D3(BJ)": 5.5, "CCSD(T)": 5.7}, {"member": "catecholate, as C₆H₆O₂", "note": "[Sn(OH)₆]²⁻ + C₆H₆O₂ ⇌ [Sn(C₆H₄O₂)(OH)₄]²⁻ + 2 H₂O.", "ωB97M-V": 11.0, "PBE0-D3(BJ)": 11.7, "r²SCAN-D4": 11.7, "LC-ωPBE-D3(BJ)": 11.6, "CCSD(T)": 12.3}, {"member": "citrate, as C₆H₈O₇", "note": "[Sn(OH)₆]²⁻ + C₆H₈O₇ ⇌ [Sn(C₆H₅O₇)(OH)₃]²⁻ + 3 H₂O.", "ωB97M-V": 25.4, "PBE0-D3(BJ)": 27.3, "r²SCAN-D4": 25.8, "LC-ωPBE-D3(BJ)": 27.8}, {"member": "fluoride, as HF", "note": "[Sn(OH)₆]²⁻ + HF ⇌ [SnF(OH)₅]²⁻ + H₂O.", "ωB97M-V": 11.2, "PBE0-D3(BJ)": 11.1, "r²SCAN-D4": 11.5, "LC-ωPBE-D3(BJ)": 11.7, "CCSD(T)": 10.7}, {"member": "glycinate, as C₂H₅NO₂", "note": "[Sn(OH)₆]²⁻ + C₂H₅NO₂ ⇌ [Sn(C₂H₄NO₂)(OH)₅]²⁻ + H₂O.", "ωB97M-V": 3.8, "PBE0-D3(BJ)": 4.1, "r²SCAN-D4": 3.3, "LC-ωPBE-D3(BJ)": 3.9, "CCSD(T)": 3.8}, {"member": "malonate, as C₃H₄O₄", "note": "[Sn(OH)₆]²⁻ + C₃H₄O₄ ⇌ [Sn(C₃H₂O₄)(OH)₄]²⁻ + 2 H₂O.", "ωB97M-V": 16.8, "PBE0-D3(BJ)": 17.6, "r²SCAN-D4": 17.0, "LC-ωPBE-D3(BJ)": 17.8, "CCSD(T)": 17.0}, {"member": "oxalate, as C₂H₂O₄", "note": "[Sn(OH)₆]²⁻ + C₂H₂O₄ ⇌ [Sn(C₂O₄)(OH)₄]²⁻ + 2 H₂O.", "ωB97M-V": 23.4, "PBE0-D3(BJ)": 23.9, "r²SCAN-D4": 23.0, "LC-ωPBE-D3(BJ)": 24.4, "CCSD(T)": 23.7}, {"member": "peroxide, as H₂O₂", "note": "[Sn(OH)₆]²⁻ + H₂O₂ ⇌ [Sn(HO₂)(OH)₅]²⁻ + H₂O.", "ωB97M-V": 2.2, "PBE0-D3(BJ)": 2.6, "r²SCAN-D4": 3.3, "LC-ωPBE-D3(BJ)": 2.1, "CCSD(T)": 2.5}, {"member": "phosphate, as H₃PO₄", "note": "[Sn(OH)₆]²⁻ + H₃PO₄ ⇌ [Sn(HPO₄)(OH)₄(H₂O)]²⁻ + H₂O.", "ωB97M-V": 17.5, "PBE0-D3(BJ)": 18.8, "r²SCAN-D4": 18.4, "LC-ωPBE-D3(BJ)": 18.6, "CCSD(T)": 17.6}, {"member": "silicate, as H₄SiO₄", "note": "[Sn(OH)₆]²⁻ + H₄SiO₄ ⇌ [Sn(H₃SiO₄)(OH)₅]²⁻ + H₂O.", "ωB97M-V": 6.1, "PBE0-D3(BJ)": 6.5, "r²SCAN-D4": 6.7, "LC-ωPBE-D3(BJ)": 6.3, "CCSD(T)": 5.9}], "agreement": {"margin": 0.5, "all methods": {"on_each_member's_sign": {"agree": 10, "disagree": 0}, "on_each_pair's_order": {"agree": 42, "disagree": 0, "too_close_to_tell": 3}}, "PBE0-D3(BJ) against ωB97M-V": {"on_each_member's_sign": {"agree": 10, "disagree": 0}, "on_each_pair's_order": {"agree": 44, "disagree": 0, "too_close_to_tell": 1}, "mean_difference": 0.65, "mean_absolute_difference_as_percent_of_the_mean_size": 5.5, "mean_absolute_difference_in_changes_between_members_as_percent_of_their_mean_size": 6.5}, "r²SCAN-D4 against ωB97M-V": {"on_each_member's_sign": {"agree": 10, "disagree": 0}, "on_each_pair's_order": {"agree": 43, "disagree": 0, "too_close_to_tell": 2}, "mean_difference": 0.36, "mean_absolute_difference_as_percent_of_the_mean_size": 4.4, "mean_absolute_difference_in_changes_between_members_as_percent_of_their_mean_size": 6.2}, "LC-ωPBE-D3(BJ) against ωB97M-V": {"on_each_member's_sign": {"agree": 10, "disagree": 0}, "on_each_pair's_order": {"agree": 44, "disagree": 0, "too_close_to_tell": 1}, "mean_difference": 0.68, "mean_absolute_difference_as_percent_of_the_mean_size": 5.7, "mean_absolute_difference_in_changes_between_members_as_percent_of_their_mean_size": 8.5}, "CCSD(T) against ωB97M-V": {"on_each_member's_sign": {"agree": 9, "disagree": 0}, "on_each_pair's_order": {"agree": 34, "disagree": 0, "too_close_to_tell": 2}, "mean_difference": 0.189, "mean_absolute_difference_as_percent_of_the_mean_size": 3.2, "mean_absolute_difference_in_changes_between_members_as_percent_of_their_mean_size": 6.1}}}, {"quantity": "the product's shortest bond from the centre to that ligand, in Å", "methods_and_checks": ["B3LYP-D4 in C-PCM water, with no outer waters. Each species' form was chosen by ωB97M-V, allowing for outer waters, and so needn't be its lowest without them, or in another method."], "members": [{"member": "acetate, as C₂H₄O₂", "note": "In [Sn(C₂H₃O₂)(OH)₅]²⁻.", "B3LYP-D4": 2.221}, {"member": "catecholate, as C₆H₆O₂", "note": "In [Sn(C₆H₄O₂)(OH)₄]²⁻.", "B3LYP-D4": 2.128}, {"member": "citrate, as C₆H₈O₇", "note": "In [Sn(C₆H₅O₇)(OH)₃]²⁻.", "B3LYP-D4": 2.082}, {"member": "fluoride, as HF", "note": "In [SnF(OH)₅]²⁻.", "B3LYP-D4": 2.076}, {"member": "glycinate, as C₂H₅NO₂", "note": "In [Sn(C₂H₄NO₂)(OH)₅]²⁻.", "B3LYP-D4": 2.329}, {"member": "malonate, as C₃H₄O₄", "note": "In [Sn(C₃H₂O₄)(OH)₄]²⁻.", "B3LYP-D4": 2.155}, {"member": "oxalate, as C₂H₂O₄", "note": "In [Sn(C₂O₄)(OH)₄]²⁻.", "B3LYP-D4": 2.192}, {"member": "peroxide, as H₂O₂", "note": "In [Sn(HO₂)(OH)₅]²⁻.", "B3LYP-D4": 2.158}, {"member": "phosphate, as H₃PO₄", "note": "In [Sn(HPO₄)(OH)₄(H₂O)]²⁻.", "B3LYP-D4": 2.112}, {"member": "silicate, as H₄SiO₄", "note": "In [Sn(H₃SiO₄)(OH)₅]²⁻.", "B3LYP-D4": 2.105}]}]}